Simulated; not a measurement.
{"formula": "Ti3Ni2In3", "space_group": "P-62m", "property": "Bader charges", "method": {"name": "r²SCAN, with Bader's analysis of the density", "program": "our DFT code", "known_error": "In our tests on over 100 crystals, our DFT code's and VASP's mean charges of an element differed by 0.01 e in the median, and by about 0.3 e at most, in perchlorates, where our DFT code's match a calculation with all the electrons."}, "notes": ["A Bader charge is not an oxidation state: in a salt it's usually smaller, and in an alloy it also counts how the atoms share the space.", "Our own script averages the atoms' charges, and gives any maximum of the density on a bond between two like atoms of a non-metal or metalloid to those atoms.", "Electrons between the atoms, as in an electride, count as an atom's unless the density has a maximum there."], "caution": "The crystal's structure or ground state is in some doubt; see the notes after the results.", "values": {"mean_charges_e": {"Ti": 1.23, "Ni": -1.18, "In": -0.45}, "mean_basin_volumes_Å3": {"Ti": 11.4, "Ni": 17.2, "In": 21.7}}, "structure": {"cell": {"a": 7.125, "c": 3.041}, "sites": [["Ti", "3f", 0.4165, 0, 0], ["Ni", "2d", "1/3", "2/3", 0.5], ["In", "3g", 0.7584, 0, 0.5]], "relaxed_in": "r²SCAN", "starting_structure": "a calculated one from the Alexandria database"}, "ground_state": {"method": "r²SCAN", "program": "our DFT code", "energy_above_hull_meV_per_atom": 47, "magnetic_order": "ferromagnetic", "kind_of_order_is_decided_in_this_method": false}, "notes_on_the_results": {"notes": ["The remaining notes are on the crystal's structure and ground state.", "The magnetic order is undecided, since the lowest states are too close to rank with confidence. DFT often gives a metal weak moments that the real one lacks, so this one's may not be real."]}, "run_times": {"this_property": ["Our DFT code, r²SCAN single point with Bader charges (8 atoms, 784 k-points, spin-polarised): 1.8 min on 4 vCPUs (AMD EPYC)."]}}